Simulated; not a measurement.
{"formula": "FeP4", "space_group": "C2/c", "property": "refractive index and optical absorption", "method": {"name": "r²SCAN by independent particles, moved to HSE06's gap, without excitons, local fields, phonons or spin–orbit coupling", "program": "dft", "known_error": "In our tests on 54 crystals with direct gaps over 1.2 eV, it missed the refractive index measured below the gap by 3% on average, while Abbe numbers were about a quarter too high, and absorption near the edge was often only half the measured."}, "notes": ["The onsets share the error of HSE06's gap. In our tests on eight compounds of Cr, Fe, Co or Ni without moments, HSE06's gap was always wider than the measured one, by 0.5 to 2.3 eV, about as much as it lay above plain r²SCAN's.", "Coordinates of k are in the reciprocal axes of the conventional cell.", "The remaining notes are on the crystal's structure and ground state.", "A crystal with this formula and space group has been made, but this one began from another, predicted structure, and needn't have the same arrangement of atoms."], "caution": "Some of these results are doubtful; see the notes after them.", "values": {"refractive_index_at_long_wavelengths": 3.78, "electronic_permittivity": 14.3, "refractive_index_at_589_nm": 4.53, "refractive_index_at_589_nm_by_polarisation": {"along b": 4.43, "at 3° from a": 4.45, "nearly perpendicular to the ab plane": 4.72}, "birefringence_at_long_wavelengths": 0.12, "birefringence_at_589_nm": 0.292, "abbe_number": null, "onset_of_direct_absorption_at_1_per_μm_eV": 1.81, "onset_above_band_gap_eV": 0.22, "onset_of_direct_absorption_at_10_per_μm_eV": 2.18, "direct_absorption_at_589_nm_per_μm": 8.5, "efficiency_of_an_ideal_solar_cell_0.5_μm_thick_by_direct_absorption_percent": 24.3}, "structure": {"cell": {"a": 5.042, "b": 10.379, "c": 16.743, "beta": 97.46}, "sites": [["Fe", "4e", 0, 0.0099, 0.25], ["Fe", "8f", 0.1708, 0.1647, 0.5847], ["P", "8f", 0.0305, 0.4828, 0.4342], ["P", "8f", 0.0592, 0.1779, 0.4501], ["P", "8f", 0.1053, 0.0079, 0.8842], ["P", "8f", 0.1334, 0.3116, 0.9004], ["P", "8f", 0.2123, 0.3424, 0.7727], ["P", "8f", 0.2145, 0.3532, 0.278]], "relaxed_in": "r²SCAN", "starting_structure": "a guess, made by putting other elements into another crystal's structure, and relaxing or resizing it with learned potentials"}, "ground_state": {"method": "r²SCAN", "program": "dft", "energy_above_hull_meV_per_atom": 0, "magnetic_order": "none"}, "notes_on_the_results": {"notes": ["Every transition is moved up by 0.52 eV, which makes the least direct gap 1.61 eV, as in HSE06. The band gap in HSE06 is 1.59 eV, and without phonons nothing is absorbed between the two.", "The transition across r²SCAN's least direct gap, at the zone-boundary point k = (0, 1, 0), is weak: its Kane energy 2|p|²/m is 0.20 eV, as a mean over polarisations. The first transition at that point whose mean Kane energy is 1 eV or more lies 0.77 eV higher.", "Some polarisation reaches 1 per μm at 1.75 eV, and at 1.84 eV all of them do, a spread of 0.10 eV. The first polarisation lies at 4° from c and the last nearly perpendicular to the bc plane, 88° apart.", "Up to 9 eV, the mean ε₂, smoothed by 0.1 eV, has a peak of 23 at 4.8 eV.", "Light of 589 nm lies above the direct gap, so the index there is the real part of a complex one, which we haven't tested and which can change fast with the wavelength. The mean index rises by 0.1344 from 656 to 486 nm, for an Abbe number of 26.3, which doesn't count, since the crystal absorbs at or near those wavelengths.", "Sunlight (AM1.5G) offers 25.9 mA/cm² above the band gap of 1.59 eV, of which a film 500 nm thick on a mirror, with no reflection at its front, absorbs 20.5. With only the radiative loss of a perfect absorber with that gap, a film's efficiency would be 24.3%.", "If this gap lies between the filled and the empty d levels of Fe, HSE06 may overstate it, since in pyrite it sets such levels over 1 eV farther apart than GW does (Zhang and Jiang, 2021, Front. Chem. 9, 747972). The onsets would then be too high, and the index too low.", "The remaining notes are on the crystal's structure and ground state.", "At its size, the gap in r²SCAN is typically 20 to 40% too narrow, by our tests, and can be under half the real one."]}, "run_times": {"this_property": ["HSE06 single point with band energies (30 atoms, 45 k-points, bands at 7 k-points): 58 s on 32 vCPUs (AMD EPYC).", "r²SCAN single point with independent-particle optics (30 atoms, 45 k-points, 230 bands, k·p interpolation between the k-points): 37 s on 16 vCPUs (AMD EPYC).", "r²SCAN single point with independent-particle optics (30 atoms, 45 k-points, 1 k-point for the optics, 69 empty bands): 17 s on 16 vCPUs (AMD EPYC).", "Together these used 45 vCPU-minutes."]}}